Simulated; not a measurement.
{"formula": "VFeB3", "space_group": "Cmcm", "property": "magnetic moments under pressure", "method": {"name": "r²SCAN, from cells of slightly less and more volume with the shape and atoms relaxed, at 0 K", "program": "dft", "known_error": "In our tests of r²SCAN on three strongly magnetic metals, the net moment's fall with pressure was within 12% of the measured one in two of them, but three times too small in YFe₂, and in 29 crystals whose d ln m/d ln V was 1 or more, another meta-GGA found no magnetic order in half, and typically differed by a factor of two in the rest."}, "notes": ["The remaining notes are on the crystal's structure and ground state.", "r²SCAN can give a metal moments that are too large, or that the real one lacks, and can choose the wrong order."], "structure": {"cell": {"a": 2.992, "b": 17.698, "c": 2.959}, "sites": [["V", "4c", 0, 0.0726, 0.25], ["Fe", "4c", 0, 0.7963, 0.25], ["B", "4c", 0, 0.3774, 0.25], ["B", "4c", 0, 0.4752, 0.25], ["B", "4c", 0, 0.6776, 0.25]], "relaxed_in": "r²SCAN", "starting_structure": "a calculated one from the Alexandria database"}, "values": {"log_moment_slope_with_log_volume": 2.68, "hydrostatic_bulk_modulus_GPa": 273}, "ground_state": {"method": "r²SCAN", "program": "dft", "energy_above_hull_meV_per_atom": 0, "magnetic_order": "antiferromagnetic"}, "notes_on_the_results": {"notes": ["With 2% less and more volume (steps of 0.02 in ln V), and the shape and atoms relaxed, in the same magnetic order, the pressure changes by +5.72 and −5.22 GPa, which is a bulk modulus of 273 GPa. Each 1% of volume changes a by 0.42%, b by 0.29% and c by 0.29%.", "The integral of the spin density's size, which is 0.41 μB per atom, changes by −5.25% when squeezed and by +5.46% when stretched, so d ln m/d ln V is 2.68."]}, "run_times": {"this_property": ["r²SCAN relaxation in a fixed cell, 6 runs (10 atoms, 1,056 k-points, spin-polarised): from 24 s (3 steps) to 34 s (5 steps) on 16 vCPUs (AMD EPYC), summing to 2.7 min."]}}